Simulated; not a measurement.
{"formula": "SrZn2(AsO4)2", "space_group": "P2_1/c", "property": "point defect", "of": {"defect": "interstitial H"}, "method": {"name": "r²SCAN supercell at one k-point, searched from several starting structures in PBEsol, corrected for its size, and set against HSE06's band edges", "program": "VASP 6.6.1, with our DFT code for the band edges and the permittivity, and pydefect 0.10.1 for the correction", "known_error": "This sort of defect wasn't checked systematically, but donors' levels deeper than 0.1 eV were 0.4 eV from measured ones on average, and anion vacancies' 0.6 eV; formation energies were 0.5 eV off for Schottky and Frenkel pairs, nearly all in halides, and a like calculation of neutral oxygen vacancies was 0.8 eV off."}, "notes": ["Charges from +1 to −1 were calculated, in a supercell of 104 atoms whose images lie 12.4 Å apart. There, at one mean-value k-point, away from Γ, VASP relaxed eleven defect structures with PBEsol, and then, with r²SCAN, the best at each charge that the defect held. A relaxation stops, often at its first step in the second functional, once it is predicted to gain under 4 meV more in the first or 8 meV in the second, and that gain is counted. One that runs out of steps may have up to 50 meV left. The size correction (after Kumagai and Oba) uses a static permittivity of 7.1 to 7.6 by axis.", "Only its likeliest places were calculated, so a lower one may have been missed. Only the nearest neighbours are listed, so longer bonds may be left out. HSE06 often makes so wide a gap too narrow, by a few tenths of an eV or, in the widest, by over 2 eV, so levels may lie further from one edge or both than is given, and one just inside the true gap may be missed. The edges' error also passes into the formation energies of charged states, and of those with a shallow or localised carrier.", "The remaining notes are on the crystal's structure and ground state.", "The gap in r²SCAN is typically 20 to 30% too narrow, by our tests."], "caution": "Some of these results are doubtful; see the notes after them.", "values": {"host_band_gap_eV": 5.08, "stable_charges": null, "transition_levels": [{"charges": "+1/0", "above_valence_band_eV": null, "below_conduction_band_eV": null}, {"charges": "0/-1", "above_valence_band_eV": null, "below_conduction_band_eV": null}], "formation_energy_with_fermi_level_at_valence_band_top_eV": {"+1": -2.21, "0": null, "-1": 4.82}, "formation_energy_with_fermi_level_in_mid_gap_eV": null, "growth_for_these_energies": {"favours_the_defect": "most", "chemical_potentials_from_elements_at_0_K_eV": {"H": -0.79}, "in_equilibrium_with": ["solid ZnAs₂O₄ from the Materials Project", "solid Zn₂(AsO₄)(OH) from the Materials Project", "solid SrZn(AsO₄)(OH) from the Materials Project"]}, "unpaired_electrons": {"+1": 0, "0": 1, "-1": 0}}, "structure": {"cell": {"a": 8.597, "b": 9.753, "c": 9.278, "beta": 92.06}, "sites": [["Sr", "4e", 0.2487, 0.0834, 0.1149], ["Zn", "4e", 0.0769, 0.6851, 0.0485], ["Zn", "4e", 0.4276, 0.0735, 0.7217], ["As", "4e", 0.0595, 0.0827, 0.7512], ["As", "4e", 0.4503, 0.7033, 0.062], ["O", "4e", 0.0195, 0.0647, 0.312], ["O", "4e", 0.0607, 0.6255, 0.6151], ["O", "4e", 0.0693, 0.2002, 0.6189], ["O", "4e", 0.2382, 0.0664, 0.8324], ["O", "4e", 0.2832, 0.6322, 0.0002], ["O", "4e", 0.4164, 0.2056, 0.5677], ["O", "4e", 0.4283, 0.6331, 0.6186], ["O", "4e", 0.4746, 0.1037, 0.3025]], "relaxed_in": "r²SCAN", "starting_structure": "a measured one from the Crystallography Open Database"}, "ground_state": {"method": "r²SCAN", "program": "our DFT code", "energy_above_hull_meV_per_atom": 0, "magnetic_order": "none"}, "notes_on_the_results": {"notes": ["Aligned by the mean electrostatic potential, HSE06's valence-band top lies 0.89 eV below r²SCAN's, and its conduction-band bottom 0.43 eV above r²SCAN's, whose gap is 3.75 eV with the supercell's settings. Unless it is said below, a deep level stays put while those edges move, so its depth changes by that edge's shift.", "At a charge of +1, it has 1 O at 1.02 Å. At a charge of −1, it has 1 O at 0.99 Å, and one O atom has moved 1.5 Å off its site. At a charge of 0 the defect has the localised electron. 28% of its orbital is on one As, with 62% in all on four O nearby. The As's 4 bonds to O, of 1.67 to 1.80 Å, lengthen by between 0.04 and 0.41 Å. The As moves 0.20 Å relative to those neighbours.", "From H₂ gas at 1000 K and 1 bar, whatever else that would form, H⁺ costs −2.29 eV with the Fermi level at the valence-band top.", "The following capture's numbers are only for information, and aren't settled, since the energy of one of its two charges isn't. At a charge of 0 the defect can capture a hole from the valence-band top, which frees 3.50 eV. The atoms then move, by 5.5 amu^½ Å in mass-weighted distance, and give 2.25 eV to phonons, so the emission peaks at 1.25 eV. Of that relaxation, 0.33 eV is the correction for the cell's size, mostly for the ions' polarisation beyond it. The motion and its forces are only those within the cell. By the forces that set off that motion, the phonons' mean energy is 47 meV, and so the Huang–Rhys factor is 48. That makes the band 0.77 eV wide at half its height in the cold, and 0.90 eV at 300 K. The two states' parabolas cross 0.17 eV up, which is the classical barrier to capture without light. Any error in HSE06's gap passes into these energies.", "In r²SCAN the lowest state at a charge of −1 came from the proton's own structure, and lies 1.33 eV below the best from the other starting structures. From +1 to that state the H stays bonded to O, and one As–O bond lengthens from 1.80 to 2.86 Å.", "At a charge of 0 the electron is loosely trapped. In our tests such ones came out up to 1.1 eV deeper than in HSE06, so that charge's energy and levels aren't settled. That charge may be the lowest in mid-gap, so the energy there isn't settled. H is bonded at −1 as it is at +1, so it isn't a hydride there, and the two electrons are on the host.", "These numbers aren't settled, and are only for information. The charges that came out stable are +1, 0 and −1. With the Fermi level at the valence-band top, the formation energy came out at 1.29 eV at a charge of 0. A localised carrier's energy is from an orbital of the distorted cell without it, and moves with its band edge from r²SCAN to HSE06. Counted from the valence-band top, the runs put the level (+1/0) at 3.50 eV and the level (0/−1) at 3.53 eV. In mid-gap the formation energy came out at 0.33 eV.", "H₂ and O₂ are taken as no richer than at 1000 K and 1 bar, and all else is at 0 K. Steam and hydrogen's other gaseous compounds are counted only as solids at 0 K, so in a crystal that hydrogen reduces easily the true formation energy is higher. With the Fermi level less than 2.21 eV above the valence-band top, or less than 0.26 eV below the conduction-band bottom, its energy is below zero, so it would form until it had pushed the Fermi level back."]}, "run_times": {"this_property": ["Our DFT code, r²SCAN single point (52 atoms, 16 k-points): 14 s on 16 vCPUs (AMD EPYC).", "Our DFT code, HSE06 single point (52 atoms, 8 k-points): 3.6 min on 32 vCPUs (AMD EPYC).", "Our DFT code, r²SCAN single point with band energies (52 atoms, 36 k-points, bands at 4 k-points): 24 s on 16 vCPUs (AMD EPYC).", "Our DFT code, r²SCAN DFPT Γ-point phonons, permittivity and Born charges with their ground state (52 atoms, 16 k-points, further k-points of its own for the field's response): 5.8 min on 16 vCPUs (AMD EPYC).", "pydefect, finite-size charge corrections, 18 runs: 2 to 4 s each on 4 vCPUs, summing to 43 s.", "Its runs, timed or not, include those on the perfect crystal, and any on an element, but not those behind its hull of competing phases."]}}